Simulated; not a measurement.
{"formula": "MgPt9Ga2", "space_group": "P4/mmm", "property": "electric field gradients and quadrupole couplings", "method": {"name": "r²SCAN", "program": "dft", "known_error": "These runs use's own PAW data, which differ from the ground state's."}, "notes": ["The gradients are for atoms at rest. Vzz is the tensor's principal value of largest size. A coupling is the size of eQVzz/h, for the isotope's tabulated quadrupole moment Q (Stone, IAEA, INDC(NDS)-0833, 2021). A site's number counts its element's sites in the structure's order.", "Spin–orbit coupling is left out, which can move the gradients at and beside Pt. In our tests it moved some heavy elements' by next to nothing, and Bi's in Bi₂Se₃ by over half."], "caution": "Some of these results are doubtful; see the notes after them.", "structure": {"cell": {"a": 3.915, "c": 11.743}, "sites": [["Mg", "1a", 0, 0, 0], ["Pt", "1c", 0.5, 0.5, 0], ["Pt", "2e", 0, 0.5, 0.5], ["Pt", "2h", 0.5, 0.5, 0.3345], ["Pt", "4i", 0, 0.5, 0.1688], ["Ga", "2g", 0, 0, 0.334]], "relaxed_in": "r²SCAN", "starting_structure": "a calculated one, made by putting other elements into a structure from the Materials Project or the Crystallography Open Database and relaxing it with the learned potential PET-OMat"}, "values": {"sites": {"Mg": {"Vzz_1e21_V_per_m2": 0.04}, "Pt1": {"Vzz_1e21_V_per_m2": -11.2, "asymmetry": 0.0, "Vzz_axis": "along c"}, "Pt2": {"Vzz_1e21_V_per_m2": -13.9, "asymmetry": 0.11, "Vzz_axis": "at right angles to c"}, "Pt3": {"Vzz_1e21_V_per_m2": -11.5, "asymmetry": 0.0, "Vzz_axis": "along c"}, "Pt4": {"Vzz_1e21_V_per_m2": -9.87, "asymmetry": 0.01, "Vzz_axis": "at right angles to c"}, "Ga": {"Vzz_1e21_V_per_m2": -0.05, "asymmetry": 0.0, "isotope": "69Ga", "quadrupole_coupling_size_MHz": 0.201, "highest_NQR_line_MHz": 0.1}}}, "ground_state": {"method": "r²SCAN", "program": "dft", "energy_above_hull_meV_per_atom": 14, "magnetic_order": "none"}, "notes_on_the_results": {"notes": ["By Löwdin's projections in the DFT code, Pt1's d orbitals hold 9.07 electrons, and dxy + dx²−y² − (dxz + dyz)/2 − dz² is +0.16, with z along the axis of Vzz; Pt2's d orbitals hold 8.94 electrons, and dxy + dx²−y² − (dxz + dyz)/2 − dz² is +0.05, with z along the axis of Vzz; Pt3's d orbitals hold 8.95 electrons, and dxy + dx²−y² − (dxz + dyz)/2 − dz² is +0.05, with z along the axis of Vzz. These counts move charge from anions to cations, so they compare only between sites with like neighbours, and to about 0.03 electron. A positive imbalance makes Vzz more positive, but uneven p orbitals, which aren't counted, often outweigh it.", "The gradient at Pt1, Pt2, Pt3 and Pt4 is what is left of large parts that cancel.", "At Mg and Ga, a coarser mesh of k-points may change the gradient by up to a quarter, or by 0.04 × 10²¹ V/m² where it is small.", "We haven't compared a gradient at Pt1, Pt2, Pt3 and Pt4 with measurement, so the known error doesn't cover it.", "At Mg the asymmetry comes out as 0.00, and 25Mg's coupling and highest NQR line as 0.185 and 0.056 MHz. Only Vzz is given as a value, and it shows only that the gradient is near zero, since in a metal so small a one may be mostly the k-mesh's noise."]}, "run_times": {"this_property": ["r²SCAN single point with electric field gradients (12 atoms, 1,024 k-points): 46 s on 4 vCPUs (Intel Xeon).", "r²SCAN single point with electric field gradients on a coarser k-mesh as a check (12 atoms, 486 k-points): 44 s on 4 vCPUs (Intel Xeon).", "r²SCAN single point (12 atoms, 486 k-points): 33 s on 4 vCPUs (AMD EPYC).", "Together these used 8.2 vCPU-minutes."]}}